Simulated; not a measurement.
{"conductor": "CoAl (CsCl type)", "space_group": "Pm-3m (221)", "shape": "a free-standing wire along [100]", "atoms_in_the_bare_cut's_repeat": "Al44Co44", "nominal_diameter_nm_at_PBEsol's_lattice": 2.11, "series": ["The wires of CoAl (CsCl type) along [100]"], "about": "The ballistic conductance counts the channels that are open along the current, with the atoms at rest. It's the most that this perfect periodic structure could pass, with ideal contacts, and isn't a resistivity: a real line conducts far less once it's longer than a mean free path, and roughness can scatter its surface's states most.", "method": "Plane-wave PAW DFT in VASP, in PBEsol, r²SCAN and RPBE, at 450 eV, with the datasets Al and Co, about 11 Å of vacuum and no dipole correction. The structure is PBEsol's, and in r²SCAN and RPBE it's scaled evenly to that method's own bulk volume, without being relaxed again. The self-consistent run, which gives the work function, has a Gaussian smearing of 0.06 eV, and k-points that span 60 Å or more. In its fixed potential we took the bands and their slopes at 69 k-points in PBEsol, on a mesh that is 3 times as fine near the Fermi level. Our own script then continued each level linearly across its cell of that mesh, found the chemical potential at 300 K, and averaged the number of open channels over the electrons' energies. The bulk's values are calculated likewise, along the same direction. The nominal diameter and cross-section are those of a cylinder that holds the conductor's atoms at the bulk's mean volume for an atom. The excess energy is at 0 K, over as much of the bulk crystal as its atoms make. 1 fΩ m² is 10⁻¹⁵ Ω m², and one quantum is 77.5 µS.", "structure_found_by": "Of the round cuts of about this diameter through the crystal, we took the one that breaks the fewest bonds for its girth and keeps near the formula, by a count of bonds and not by DFT. It keeps PBEsol's bulk lattice along its axis, in the shortest repeat. PBEsol relaxed all its atoms, both as cut and from a shaken start with no symmetry. The shaken one ended no lower, to within 21 meV, so PBEsol then relaxed the other. Longer repeats and other packings weren't searched, so it needn't be the lowest form, and a real wire might reconstruct or break up. PBEsol's relaxation has 0.1 eV of smearing, and k-points that span 40 Å or more. With those it also tried a start with parallel moments and one with mixed signs. The cell is 0.164 eV lower with moments, so it was relaxed again with them, and the other methods start from those. Each method's final run also started from larger moments, whose state is taken, with no further relaxation, if it's over 3 meV lower. Another magnetic order may be lower still.", "tests": "Our sums gave free electrons' exact conductance within 1% in one, two and three dimensions, but they can miscount at a node or a small gap, usually upwards, unless the mesh there is very fine. Several metals' bulk conductances are within about 1% of those that a second code, our DFT code, gave by another method, and CoSi's and CuAl2's within 3%. A finer mesh moved most tested bulks' by at most about 1%. In six wires, of Cu, Ru, Mo, NiAl, CoSi and NbAs, a cutoff of 600 eV, 5 Å more vacuum or denser k-points in the self-consistent run moved r²SCAN's conductance by at most 1.3%, its excess energy by 0.2% and its work function by 0.09 eV (2%). Two other settings matter more. ", "lab_check": "The conductance hasn't been checked against measurements. The work functions missed our check, on 24 clean faces of ten elements, in films of 1.5 nm or more, against Derry, Kern and Worth's recommended values (as arXiv:1902.07811 quotes them). On average r²SCAN's were 0.28 eV (5.9%) off, PBEsol's 0.20 eV (4.2%) and RPBE's 0.41 eV (8.7%), mostly too low, where our mark was 5%. Their changes between faces were 38 to 43% off, against a mark of 35%, though about 89% had the right sign.", "doubts": ["Some of these results are doubtful; see the notes after them."], "results": {"PBEsol": {"ballistic_conductance_along": {"[100]": {"in_quanta_of_2e2_over_h": 24.5, "per_area_of_the_cross_section_per_fOhm_m2": 0.54, "the_bulk's_per_fOhm_m2": 0.486, "over_the_bulk's": 1.11, "quanta_with_the_chemical_potential_shifted_by_eV": {"-0.2": 26.9, "-0.1": 26.7, "+0.1": 27.1, "+0.2": 32.1}, "percent_in_the_up_spin": 54, "conductivity_over_the_bulk's_if_all_states_had_one_lifetime": 0.704}}, "density_of_states_at_the_chemical_potential_per_eV_and_atom_of_the_conductor": 0.552, "the_bulk's_density_of_states": 0.343, "work_function_eV": 4.48, "excess_energy_eV_per_atom": 0.376, "excess_energy_per_nominal_surface_J_m2": 2.83, "moments_in_the_atoms'_spheres_muB": {"least": -0.04, "most": 1.41, "sum": 9.74}, "another_state_of_the_spins": {"from": "larger starting moments", "the_cell's_energy_over_the_state_above_eV": 0.002, "moments_muB": {"least": -0.15, "most": 1.41, "sum": 7.72}}}, "r²SCAN": {"lengths_scaled_by": 0.9994, "ballistic_conductance_along": {"[100]": {"in_quanta_of_2e2_over_h": 23.0, "per_area_of_the_cross_section_per_fOhm_m2": 0.51, "the_bulk's_per_fOhm_m2": 0.416, "over_the_bulk's": 1.22, "quanta_with_the_chemical_potential_shifted_by_eV": {"-0.2": 22.9, "-0.1": 22.3, "+0.1": 23.2, "+0.2": 23.7}, "percent_in_the_up_spin": 55, "conductivity_over_the_bulk's_if_all_states_had_one_lifetime": 1.06}}, "density_of_states_at_the_chemical_potential_per_eV_and_atom_of_the_conductor": 0.286, "the_bulk's_density_of_states": 0.299, "work_function_eV": 4.42, "excess_energy_eV_per_atom": 0.343, "excess_energy_per_nominal_surface_J_m2": 2.59, "moments_in_the_atoms'_spheres_muB": {"least": -0.96, "most": 1.71, "sum": 10.59}, "another_state_of_the_spins": {"from": "larger starting moments", "moments_muB": {"least": -0.94, "most": 1.78, "sum": 13.25}}}, "RPBE": {"lengths_scaled_by": 1.0172, "ballistic_conductance_along": {"[100]": {"in_quanta_of_2e2_over_h": 24.0, "per_area_of_the_cross_section_per_fOhm_m2": 0.513, "the_bulk's_per_fOhm_m2": 0.467, "over_the_bulk's": 1.1, "quanta_with_the_chemical_potential_shifted_by_eV": {"-0.2": 25.5, "-0.1": 24.7, "+0.1": 25.3, "+0.2": 28.7}, "percent_in_the_up_spin": 55, "conductivity_over_the_bulk's_if_all_states_had_one_lifetime": 0.763}}, "density_of_states_at_the_chemical_potential_per_eV_and_atom_of_the_conductor": 0.504, "the_bulk's_density_of_states": 0.374, "work_function_eV": 4.28, "excess_energy_eV_per_atom": 0.314, "excess_energy_per_nominal_surface_J_m2": 2.28, "moments_in_the_atoms'_spheres_muB": {"least": -0.32, "most": 1.48, "sum": 10.32}}}, "agreement_on_the_conductance_per_area": {"[100]": {"range_across_methods_as_percent_of_their_mean": 6, "it_is": "above the bulk's in every method"}}, "inside_the_wire": {"about": "In PBEsol. The shares of the conductance along [100] weigh each state by its projections on the atoms' spheres, which favour d orbitals.", "a_bond_joins_atoms_of_the_ideal_cut_within_A": 2.93, "percent_of_the_bulk's_bonds_lost": 11, "mean_change_in_a_bond's_length_percent": -0.3, "widest_distance_across_between_nuclei_A": 20.3, "percent_of_atoms_that_lost_a_bond": 41, "percent_of_the_conductance_on_those": 60}, "structure_in_PBEsol": {"repeat_A": [[2.8232, 0.0, 0.0]], "currents'_directions": {"[100]": [1.0, 0.0, 0.0]}, "atoms_A": [["Co", 0.0, 7.9, 12.295], ["Al", 1.412, 9.32, 13.683], ["Al", 1.412, 6.48, 13.683], ["Co", 0.0, 7.9, 15.071], ["Al", 1.412, 9.318, 10.895], ["Al", 1.412, 6.482, 10.894], ["Co", 0.0, 10.733, 12.288], ["Co", 0.0, 5.067, 12.288], ["Co", 0.0, 10.733, 15.079], ["Co", 0.0, 5.067, 15.079], ["Al", 1.412, 9.318, 16.472], ["Al", 1.412, 6.482, 16.472], ["Co", 0.0, 7.9, 9.516], ["Al", 1.412, 12.148, 13.683], ["Al", 1.412, 3.652, 13.683], ["Co", 0.0, 7.9, 17.85], ["Co", 0.0, 10.719, 9.495], ["Co", 0.0, 5.081, 9.495], ["Al", 1.412, 12.145, 10.864], ["Al", 1.412, 3.655, 10.864], ["Al", 1.412, 12.145, 16.502], ["Al", 1.412, 3.655, 16.502], ["Co", 0.0, 10.719, 17.871], ["Co", 0.0, 5.081, 17.871], ["Al", 1.412, 9.311, 8.107], ["Al", 1.412, 6.489, 8.107], ["Co", 0.0, 13.558, 12.283], ["Co", 0.0, 2.242, 12.283], ["Co", 0.0, 13.558, 15.084], ["Co", 0.0, 2.242, 15.083], ["Al", 1.412, 9.311, 19.26], ["Al", 1.412, 6.489, 19.26], ["Co", 0.0, 7.9, 6.748], ["Al", 1.412, 12.111, 8.044], ["Al", 1.412, 3.689, 8.044], ["Co", 0.0, 13.521, 9.442], ["Co", 0.0, 2.279, 9.442], ["Al", 1.412, 0.821, 13.683], ["Al", 1.412, 14.979, 13.683], ["Co", 0.0, 13.521, 17.925], ["Co", 0.0, 2.279, 17.925], ["Al", 1.412, 12.111, 19.322], ["Al", 1.412, 3.689, 19.322], ["Co", 0.0, 7.9, 20.619], ["Co", 0.0, 10.666, 6.685], ["Co", 0.0, 5.134, 6.685], ["Al", 1.412, 14.921, 10.84], ["Al", 1.412, 0.879, 10.84], ["Al", 1.412, 14.921, 16.527], ["Al", 1.412, 0.879, 16.527], ["Co", 0.0, 10.666, 20.681], ["Co", 0.0, 5.134, 20.681], ["Al", 1.412, 9.257, 5.309], ["Al", 1.412, 6.544, 5.309], ["Co", 0.0, 16.438, 12.254], ["Co", 0.0, -0.638, 12.254], ["Co", 0.0, 16.438, 15.113], ["Co", 0.0, -0.638, 15.112], ["Al", 1.412, 9.256, 22.058], ["Al", 1.412, 6.543, 22.058], ["Co", 0.0, 13.386, 6.626], ["Co", 0.0, 2.414, 6.626], ["Al", 1.412, 14.953, 7.853], ["Al", 1.412, 0.847, 7.853], ["Al", 1.412, 14.953, 19.514], ["Al", 1.412, 0.847, 19.514], ["Co", 0.0, 13.386, 20.741], ["Co", 0.0, 2.414, 20.741], ["Al", 1.412, 12.061, 5.144], ["Al", 1.412, 3.739, 5.144], ["Co", 0.0, 16.198, 9.396], ["Co", 0.0, -0.398, 9.396], ["Co", 0.0, 16.198, 17.971], ["Co", 0.0, -0.398, 17.971], ["Co", 0.0, 7.9, 3.846], ["Al", 1.412, 12.061, 22.223], ["Al", 1.412, 3.739, 22.223], ["Al", 1.412, 17.712, 13.683], ["Al", 1.412, -1.912, 13.683], ["Co", 0.0, 10.447, 3.833], ["Co", 0.0, 5.353, 3.833], ["Co", 0.0, 7.9, 23.52], ["Al", 1.412, 17.603, 10.634], ["Al", 1.412, -1.803, 10.633], ["Al", 1.412, 17.603, 16.733], ["Al", 1.412, -1.803, 16.733], ["Co", 0.0, 10.447, 23.533], ["Co", 0.0, 5.353, 23.533]], "their_moments_muB": [0.03, 0.0, 0.0, 0.03, 0.0, 0.0, 0.04, 0.04, 0.04, 0.04, 0.0, 0.0, 0.05, 0.0, 0.0, 0.05, 0.06, 0.06, 0.0, 0.0, 0.0, 0.0, 0.06, 0.06, 0.0, 0.0, 0.03, 0.03, 0.03, 0.03, 0.0, 0.0, 0.08, 0.0, 0.0, -0.02, -0.02, 0.0, 0.0, -0.02, -0.02, 0.0, 0.0, 0.08, 0.14, 0.14, 0.0, 0.0, 0.0, 0.0, 0.14, 0.14, -0.02, -0.02, 0.14, 0.14, 0.14, 0.14, -0.02, -0.02, -0.05, -0.05, 0.0, 0.0, 0.0, 0.0, -0.05, -0.05, -0.01, -0.01, 0.01, 0.01, 0.01, 0.01, 1.41, -0.01, -0.01, 0.01, 0.01, 1.27, 1.27, 1.41, 0.0, 0.0, 0.0, 0.0, 1.27, 1.27]}, "notes_on_the_results": {"doubts": ["In PBEsol and r²SCAN two starts ended in different states of the spins. "]}, "run_times": ["PBEsol relaxation of a bulk crystal, in VASP (2 atoms): 5 s on 16 vCPUs (AMD EPYC).", "PBEsol bands of a bulk crystal, in VASP (2 atoms): 82 s on 16 vCPUs (AMD EPYC).", "r²SCAN relaxation of a bulk crystal, in VASP, 2 runs (2 atoms): 16 to 30 s each on 16 vCPUs (AMD EPYC).", "r²SCAN bands of a bulk crystal, in VASP (2 atoms): 194 s on 16 vCPUs (AMD EPYC).", "RPBE relaxation of a bulk crystal, in VASP, 2 runs (2 atoms): 6 to 12 s each on 16 vCPUs (AMD EPYC).", "RPBE bands of a bulk crystal, in VASP (2 atoms): 70 s on 16 vCPUs (AMD EPYC).", "PBEsol relaxation of a wire, in VASP, 4 runs (88 atoms): 5,110 to 31,580 s each on 32 vCPUs (Intel Xeon).", "PBEsol single point of a wire, in VASP, 3 runs (88 atoms): 8,698 to 27,547 s each on 32 vCPUs (AMD EPYC, Intel Xeon).", "PBEsol bands of a wire, in VASP (88 atoms): 30,254 s on 32 vCPUs (AMD EPYC).", "PBEsol single point of a bulk crystal, in VASP (2 atoms): 11 s on 16 vCPUs (Intel Xeon).", "r²SCAN bands of a wire, in VASP (88 atoms): 43,669 s on 32 vCPUs (Intel Xeon).", "r²SCAN single point of a wire, in VASP (88 atoms): 39,896 s on 32 vCPUs (Intel Xeon).", "r²SCAN single point of a bulk crystal, in VASP (2 atoms): 35 s on 16 vCPUs (AMD EPYC).", "RPBE bands of a wire, in VASP (88 atoms): 29,982 s on 32 vCPUs (Intel Xeon).", "RPBE single point of a wire, in VASP (88 atoms): 10,424 s on 32 vCPUs (Intel Xeon).", "RPBE single point of a bulk crystal, in VASP (2 atoms): 20 s on 16 vCPUs (AMD EPYC)."]}